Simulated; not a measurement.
{"title": "Diffusion of Zn through Mo₃Si, by Mo vacancies", "series": ["Guests in Mo₃Si, on the Mo site", "Zn in silicides, on a metal's site"], "method": "Plane-wave PAW DFT in our DFT code, in a neutral periodic cell of the ideal crystal, of fixed size, at 0 K, with no zero-point energy or spin–orbit coupling. The learned potential PET-MAD-S 1.6 proposed starting structures, and gives none of the values. r²SCAN relaxed them with quicker settings: a 2×2×2 k-mesh, a smearing of 0.2 eV, coarser grids, larger cores for a host's late metals, and plane waves that fade out around 390 eV. r²SCAN's energies are single points at those structures, on a 5×5×5 mesh (interpolated from a coarser one) with that cutoff at 450 eV and a search for lower electronic and magnetic states, and are extrapolated from a smearing of 0.1 eV to none. PBEsol, RPBE and optB86b-vdW gave single points on the coarse mesh, with spin only where r²SCAN has moments and with those structures stretched to each one's own lattice, and take r²SCAN's correction for the mesh.", "search": "The potential found 7 forms and tried 51 paths between them. r²SCAN then made 8 relaxations, screened the saddles that could matter by single points, and made 3 climbing-image elastic bands, from bent starts. No saddle's vibrations were calculated. The search allows one vacancy, within 4.6 Å of the guest, and at most one host atom on a wrong site, so it leaves out clusters of vacancies. This is diffusion through the perfect lattice, while in a real film grain boundaries are often much faster.", "definitions": "The migration barrier is the highest saddle of the lowest path found on which the guest can travel without end, over the defect's lowest form. The pair has to travel as a whole, so the vacancy must also get round the guest, or leave it and come back. A binding energy is positive where the two attract. The activation energies are the highest saddle over the lone guest on its site, with and without the cost of making the vacancy, and hold at low temperature while few guests are paired. But where a vacancy costs less than the binding energy, most guests on these sites are paired in equilibrium, so the one with equilibrium vacancies counts from the pair, and equals the migration barrier. Clusters aren't allowed for. A guest that prefers another sort of site has to pay that difference too. A removed host atom goes to a reservoir at either of two limits. Each is where the host meets that pure element (body-centred cubic Mo; diamond-cubic Si) or, if that comes first, where the other element's vacancies cost nothing. Each method has its own limits, which are named as in r²SCAN. These are outer bounds, which ignore antisites, the host's other compounds and any that the guest would form. A relaxation volume is by how much the defect would swell a free crystal, and directions are on the conventional cell's three axes.", "known_errors": "Against measurements, the main method's activation energies with equilibrium vacancies, taken at a pure element's chemical potential or midway between the two and not at these records' narrower limits, were 51% off on average (2.25 eV, and at worst 101% too high, for Mo in MoSi₂) for 10 cases in TiC, ZrC, NbC, NiAl, MoSi₂, TiSi₂, CoSi₂ and TiN, and 9 were too high. That misses our mark for the values. The other functionals erred alike. The cell's size and the search's limits explain a part. The rest, which wasn't tested, is probably that real samples are off stoichiometry, and diffuse by clusters of defects or along boundaries. So diffusion in a real film may be many decades faster. The barrier wasn't checked apart from the other terms. In tests, a final mesh 1.6 times as dense moved 9 barriers by 0.01 eV on average (0.4% of their size, and 0.03 eV at most), and 21 vacancies' formation energies by 0.03 eV on average (1.4% of their size, and 0.13 eV at most). Cells of twice the size moved 14 barriers by 0.09 eV on average (3.0% of their size, and 0.39 eV at most), and 12 vacancies' formation energies by 0.07 eV on average (2.3% of their size, and 0.29 eV at most). VASP in our DFT code's place moved 7 barriers by 0.01 eV on average (0.3% of their size, and 0.02 eV at most), and 4 vacancies' formation energies by 0.01 eV on average (0.3% of their size, and 0.02 eV at most). The search can miss a lower path or form. Of 53 routes that a test searched again, twice as hard and with other potentials, 4 ended with a saddle or a resting form over 0.1 eV lower, and 2 with one that much higher, by up to 23% of the barrier. Binding energies are less sure in proportion. The denser mesh moved 7 of them by 0.03 eV on average (9% of their size, and 0.06 eV at most), and the larger cells moved 10 by 0.04 eV (10%, and 0.14 eV at most).", "doubts": ["Some of these results are doubtful; see the notes after them."], "host": {"name": "Mo₃Si", "structure": "Cr₃Si type (A15)", "space_group": "Pm-3n (223)", "r²SCAN lattice constants, Å": [4.884, 4.884, 4.884], "r²SCAN bulk modulus, GPa": 264, "supercell": "128 sites, at least 13.81 Å from their images", "formation energy, eV per atom": {"r²SCAN": -0.33, "PBEsol": -0.37, "RPBE": -0.31, "optB86b-vdW": -0.31}, "r²SCAN mean Bader charges, e": {"Mo": 0.21, "Si": -0.62}, "r²SCAN chemical potentials, in eV from the pure elements'": {"Mo-rich": {"Mo": 0.0, "Si": -1.32}, "Si-rich": {"Mo": -0.44, "Si": 0.0}}}, "values": {"migration barrier, eV": {"r²SCAN": 2.49, "PBEsol": 2.51, "RPBE": 2.38, "optB86b-vdW": 2.39}, "vacancy's formation energy, eV": {"against pure Mo": {"r²SCAN": 2.22, "PBEsol": 2.33, "RPBE": 2.03, "optB86b-vdW": 2.16}, "Mo-rich": {"r²SCAN": 2.22, "PBEsol": 2.33, "RPBE": 2.03, "optB86b-vdW": 2.16}, "Si-rich": {"r²SCAN": 1.78, "PBEsol": 1.83, "RPBE": 1.62, "optB86b-vdW": 1.75}}, "activation energy with equilibrium vacancies, eV": {"Mo-rich": {"r²SCAN": 4.09, "PBEsol": 4.15, "RPBE": 3.73, "optB86b-vdW": 3.87}, "Si-rich": {"r²SCAN": 3.65, "PBEsol": 3.66, "RPBE": 3.32, "optB86b-vdW": 3.46}}, "binding energy of the lowest pair, eV": {"r²SCAN": 0.62, "PBEsol": 0.68, "RPBE": 0.67, "optB86b-vdW": 0.69}, "activation energy at a fixed concentration of vacancies, eV": {"r²SCAN": 1.87, "PBEsol": 1.83, "RPBE": 1.7, "optB86b-vdW": 1.71}, "r²SCAN binding energy of a pair 4.57 Å apart, partly with the quicker settings, eV": 0.09, "the path's highest hop that moves the guest": {"in which": "the guest moves 2.93 Å", "its top over the lowest pair, eV": {"r²SCAN": 1.04, "PBEsol": 1.1, "RPBE": 1.04, "optB86b-vdW": 1.04}}, "directions": "That barrier is for travel in all three dimensions.", "agreement": "r²SCAN, PBEsol, RPBE and optB86b-vdW put the migration barrier from 2.38 to 2.51 eV, a spread of 5% of r²SCAN's value."}, "rates": {"about": "Each is log₁₀ of a rate in s⁻¹, as ν exp(−E/kT) with that functional's energy. ν is 3.3 THz, the frequency in a sine-shaped well of the limiting hop's r²SCAN height, length and mass. That leaves out the entropy and the number of equivalent hops, which can add two or more decades, and an error of 0.1 eV is 0.75 decades at 400 °C.", "one pair's passages over the highest saddle": {"100 °C": {"r²SCAN": -21.1, "PBEsol": -21.3, "RPBE": -19.6, "optB86b-vdW": -19.8}, "400 °C": {"r²SCAN": -6.1, "PBEsol": -6.3, "RPBE": -5.3, "optB86b-vdW": -5.4}, "800 °C": {"r²SCAN": 0.8, "PBEsol": 0.7, "RPBE": 1.4, "optB86b-vdW": 1.3}}}, "the lowest form, in r²SCAN": {"form": "The guest is on a site of Mo, 0.49 Å from its centre. Empty site: Mo (2.0 Å from the guest).", "guest's nearest atoms' distances, Å": {"Si": [2.58, 2.58, 2.95, 2.95], "Mo": [2.82, 2.84, 2.84, 2.84, 2.84, 3.2, 3.2, 3.2, 3.2]}, "guest's Bader charge, e": 0.22, "guest's Bader volume, Å³": 13.7, "guest's moment, μB": 0.0, "relaxation volume, Å³": -5.7, "atoms around the guest (x y z from it, Å)": "Si -0.77 0.00 2.46; Si -0.77 0.00 -2.46; Mo 2.82 0.00 0.00; Mo -0.73 2.46 -1.21; Mo -0.73 2.46 1.21; Mo -0.73 -2.47 1.21; Mo -0.73 -2.46 -1.21; Si 1.69 2.42 0.00; Si 1.69 -2.42 0.00; Mo 1.70 -1.22 2.42; Mo 1.70 1.22 2.42; Mo 1.70 -1.22 -2.42; Mo 1.70 1.22 -2.42"}, "the highest saddle, in r²SCAN": {"on a hop in which": "an atom of Mo moves 3.04 Å", "that atom's nearest atoms' distances, Å": {"Si": [2.42, 2.42], "Mo": [2.52, 2.52, 2.88, 2.9], "Zn": [2.62]}, "guest's nearest atoms' distances, Å": {"Mo": [2.48, 2.48, 2.62, 2.66, 2.67, 2.93, 2.93, 3.01, 3.01], "Si": [2.49, 2.49, 3.19, 3.19]}, "guest's Bader charge, e": -0.11, "guest's Bader volume, Å³": 11.7, "guest's moment, μB": 0.0, "relaxation volume, Å³": -4.0, "atoms around the guest (x y z from it, Å)": "Mo 2.42 0.39 0.37; Mo -2.42 0.37 0.39; Si 1.25 -2.13 0.33; Si -1.24 0.33 -2.13; Mo 0.02 1.85 1.86; Mo -1.25 -2.17 -0.92; Mo 1.25 -0.92 -2.17; Mo 1.25 1.53 -2.16; Mo -1.25 -2.16 1.53; Mo -1.18 2.69 -0.64; Mo 1.19 -0.66 2.69; Si -1.38 0.15 2.88; Si 1.38 2.87 0.14"}, "path": {"about": "Energies here are r²SCAN's with the quicker settings, over form A, which is the lowest with the final ones. These hops can be repeated without end, and each round advances the guest by 2.44 Å along [0 0 1] on average.", "forms": {"A": {"energy, eV": 0.0, "form": "The guest is on a site of Mo, 0.49 Å from its centre. Empty site: Mo (2.0 Å from the guest)."}, "B": {"energy, eV": 0.45, "form": "The guest is on a site of Mo, 0.04 Å from its centre. Empty site: Mo (3.0 Å from the guest)."}}, "hops": [{"from": "B", "to": "B", "in which": "an atom of Mo moves 3.04 Å", "top, eV": 2.46}, {"from": "B", "to": "B", "in which": "an atom of Mo moves 2.08 Å", "top, eV": 1.62}, {"from": "B", "to": "B", "in which": "an atom of Mo moves 3.04 Å", "top, eV": 2.46}, {"from": "B", "to": "B", "in which": "the guest moves 2.93 Å", "top, eV": 1.02}]}, "notes_on_the_results": {"doubts": ["A host atom's hop limits the path, and atoms can take wrong sites well under its top. Cycles with two host atoms on wrong sites weren't tried, so the barrier is an upper bound."]}, "run_times": ["r²SCAN relaxation of the perfect supercell, in our DFT code (128 atoms): 153 s on 16 vCPUs (Intel Xeon).", "r²SCAN single points at the full cutoff, on the fine mesh with a search for lower electronic states, and on the coarse mesh, in our DFT code, 6 runs (127 to 128 atoms): 41 to 55 s each on one H100.", "single points in PBEsol, RPBE, optB86b-vdW, in our DFT code, 4 runs (127 to 128 atoms): 12 to 28 s each on one H100.", "relaxations of a reference crystal or molecule in each functional, in our DFT code, 8 runs (1 to 8 atoms): 5 to 21 s each on 8 vCPUs (AMD EPYC).", "a search for forms and paths with the learned potential PET-MAD-S 1.6, which only proposes structures (127 atoms): 1,305 s on 8 vCPUs (AMD EPYC).", "a stretch of the search for the lowest path, which is many r²SCAN relaxations and elastic bands, in our DFT code (127 atoms): 123 s on one H100.", "a search for single sites' forms with the learned potential PET-MAD-S 1.6, which only proposes structures, 2 runs (127 to 128 atoms): 146 to 691 s each on 4 vCPUs (AMD EPYC).", "r²SCAN relaxations of one site, in our DFT code, 2 runs (127 to 128 atoms): 131 to 187 s each on 8 vCPUs (AMD EPYC, AMD EPYC 9755)."]}